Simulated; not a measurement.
{"material": "amorphous SiO₂/largely crystalline HfO₂ with an oxide layer of 50% Mg and 50% Sc", "family": "dipole layers between amorphous silica and largely crystalline hafnia", "design": {"dopant": "Sc", "codopant": "Mg", "share": 50}, "added_cations_1e14_per_cm2": {"Mg": 3.63, "Sc": 3.63}, "method": "Learned potentials made this structure. NEP89 quenched the two films, and PET-MAD relaxed them, and then, with every mass set to 25 u, melted the middle of the stack at 5000 K, held it at 3200 K for 4.5 ps, cooled it to 1400 K in 9 ps and then to 100 K, and relaxed it. r²SCAN at 500 eV (PAW, Γ point, dipole correction) then relaxed it for up to 12 steps, towards 0.12 eV/Å. Atoms tagged 0 stayed where the potentials put them, and those tagged 2 moved as one body. The undoped stacks' and crystalline oxides' values were calculated beforehand in the DFT code, with the same PAW files. A threshold shift is the vacuum step of a blank, which is the same stack with a layer of HfO₂, less this stack's.", "check_against_measurements": "This method missed its check: for six elements, differences between mean shifts were 0.32 V off, where 0.25 was allowed and predicting no change gives 0.44. That supports a large change's direction, and not its size. The other quantities are unchecked. Measured with Sc alone, in other stacks: −0.05 V for a whole film of its oxide, with fixed charge taken out (Adachi et al., ECS Transactions 11(4), 157, 2007).", "limits": "There is no silicon channel, gate metal or fixed charge, and the layer was put at the interface by hand. The potentials have no explicit long-range electrostatics. PET-MAD's energies favour large dipoles more than r²SCAN's do, so it probably exaggerates differences between layers. The slab's free faces can set its gap. The melt's height is fixed by an assumed volume for each oxide, which the added thickness mostly repeats.", "note": "This is one small glass. Its step scatters from glass to glass by 0.6 to 1.2 V, depending on the layer, so only the mean of many is a prediction. A state's shares are as the DFT code divides it among the atoms, and another division would give other shares.", "zero_of_the_shifts": "The blank only adds HfO₂ to HfO₂, which should shift nothing, yet its vacuum step lies 0.26 ± 0.05 V from that of the stack with no layer, for an unknown cause. So the zero of these shifts is unsure by about that much, and those from the blank were mostly more negative than the measured ones.", "threshold_shift_of_all_cells_V": {"mean": -0.277, "standard_error": 0.072, "cells": 128, "mean_from_the_stack_with_no_layer": -0.012}, "r2SCAN": {"vacuum_step_hafnia_less_silica_eV": -1.609, "slab_gap_eV": 3.647, "highest_filled_state_shares": {"O": 0.95, "Si": 0.0, "Hf": 0.04, "Sc": 0.0, "Mg": 0.0}, "lowest_empty_state_shares": {"O": 0.39, "Si": 0.0, "Hf": 0.61, "Sc": 0.0, "Mg": 0.0}, "threshold_shift_V": 0.693, "largest_force_left_eV_per_angstrom": 0.357, "dopants": {"Mg": {"effective_coordination_number": 4.62, "oxygen_bond_angstrom": 2.064, "share_of_its_oxygens_on_Si": 0.4, "share_of_its_oxygens_on_Hf": 0.55}, "Sc": {"effective_coordination_number": 5.13, "oxygen_bond_angstrom": 2.114, "share_of_its_oxygens_on_Si": 0.48, "share_of_its_oxygens_on_Hf": 0.48}}, "Si_O_Si_bridges": 43, "oxygens_on_one_Si": 10, "O_O_bonds": 0}, "structure_from_the_learned_potentials": {"cell_angstrom": [10.5, 10.5, 29.0], "elements": "O O O O O O O O O O Si O O Si O Si O Si Si Si O O Si O Si Si O O O O O O O O O Si Si Si Si O O O O Si Si Si Si O O O O O O Si O Si Si Si O Si Si O O O Si O O O O O O O O O Hf O O Hf O O O O Hf Hf O Hf Hf O O O O O O O Hf Hf Hf O O O Hf O O O O Hf O O O O O Hf Hf O O O O Hf O O O Hf Hf O O Hf Hf O O O Hf O Hf O O Hf Hf O Hf O Hf O O O O Sc O O O O O O O Sc Mg Mg Mg O Sc O Sc Mg", "tags": "111111010110011001101100110001111110100000001100101011010100010101000000212212122222111121121111122112211112221212222211212122112222211111212211111111111111111111", "positions_angstrom": [[1.446, 5.581, 11.869], [2.583, 8.938, 14.659], [9.508, 10.258, 11.097], [1.37, 0.502, 10.183], [9.589, 5.282, 11.329], [6.777, 6.536, 13.042], [4.453, 9.65, 7.013], [0.394, 4.62, 16.213], [8.537, 1.467, 6.564], [8.033, 7.232, 10.639], [2.992, 5.813, 11.907], [7.376, 3.233, 5.251], [0.946, 4.693, 7.253], [2.776, 3.125, 13.14], [5.783, 0.25, 10.919], [6.876, 3.673, 9.175], [5.668, 2.308, 6.776], [3.798, 8.436, 13.739], [1.289, 2.117, 10.537], [7.638, 4.477, 6.292], [7.401, 4.767, 10.191], [6.993, 2.115, 9.601], [7.037, 1.801, 6.037], [3.736, 7.984, 9.072], [9.486, 1.211, 12.035], [10.442, 10.299, 9.762], [4.227, 7.091, 6.665], [0.634, 2.072, 6.845], [2.06, 8.692, 7.146], [6.15, 0.641, 13.82], [3.636, 4.578, 12.808], [3.698, 5.801, 10.453], [8.065, 1.68, 12.53], [10.308, 2.315, 11.174], [10.336, 7.547, 12.629], [10.15, 5.696, 7.277], [6.876, 7.518, 11.743], [1.544, 3.213, 7.582], [5.978, 0.838, 9.424], [6.539, 0.26, 5.66], [0.088, 8.867, 8.979], [5.784, 6.479, 8.642], [7.687, 3.846, 7.79], [4.573, 2.698, 7.902], [5.812, 10.295, 12.494], [4.684, 6.894, 9.761], [0.469, 8.68, 7.397], [9.09, 5.178, 6.152], [5.474, 7.553, 10.969], [5.279, 3.87, 8.817], [6.461, 7.966, 19.305], [10.352, 9.984, 6.621], [2.304, 2.638, 11.671], [0.023, 3.971, 14.773], [9.738, 0.863, 8.752], [10.474, 5.998, 12.467], [5.798, 6.813, 7.035], [8.666, 5.793, 10.163], [4.536, 1.378, 8.858], [9.944, 0.983, 7.151], [3.575, 8.362, 7.483], [6.945, 9.008, 12.456], [6.461, 5.6, 6.206], [10.118, 5.191, 13.808], [6.073, 9.755, 6.876], [3.796, 2.114, 13.761], [9.519, 5.755, 8.77], [6.605, 8.215, 6.724], [3.15, 3.108, 7.242], [6.627, 10.364, 8.292], [1.504, 2.949, 9.17], [10.481, 7.232, 6.88], [4.966, 1.292, 21.931], [8.414, 5.062, 17.906], [1.464, 8.014, 23.321], [1.461, 9.267, 21.738], [10.147, 10.075, 19.857], [6.712, 5.429, 22.22], [10.256, 4.734, 19.929], [1.466, 6.542, 21.933], [6.712, 4.054, 23.691], [8.46, 9.269, 21.738], [10.213, 5.431, 22.221], [4.965, 2.762, 23.322], [5.205, 4.278, 15.146], [1.654, 3.782, 19.674], [3.097, 1.228, 18.165], [3.236, 5.191, 20.167], [8.463, 6.545, 21.931], [8.905, 7.556, 18.434], [1.626, 3.565, 14.256], [1.466, 4.016, 21.741], [3.427, 7.851, 20.093], [6.721, 10.438, 20.079], [2.085, 8.381, 16.5], [10.282, 0.734, 18.151], [6.863, 1.178, 18.107], [3.215, 1.614, 23.748], [3.213, 4.055, 23.699], [9.458, 2.81, 14.873], [8.394, 3.905, 19.516], [10.208, 1.616, 23.748], [3.215, 6.866, 23.749], [6.826, 5.217, 20.103], [8.43, 9.291, 14.605], [6.993, 6.504, 17.991], [6.863, 1.633, 16.215], [6.713, 9.306, 23.696], [8.464, 1.297, 21.922], [4.963, 6.544, 21.929], [3.188, 0.024, 20.047], [10.211, 0.18, 22.222], [5.02, 4.152, 19.64], [6.712, 6.863, 23.748], [10.213, 6.865, 23.747], [4.969, 9.268, 21.736], [4.96, 4.017, 21.74], [3.213, 0.18, 22.221], [0.109, 7.71, 16.234], [1.862, 4.941, 18.137], [1.462, 1.292, 21.938], [4.754, 9.237, 19.512], [4.965, 8.013, 23.32], [3.511, 2.769, 19.477], [3.214, 9.306, 23.69], [8.463, 2.764, 23.317], [3.189, 6.597, 18.52], [7.29, 7.499, 16.31], [8.463, 4.021, 21.735], [6.718, 1.612, 23.745], [8.462, 8.014, 23.322], [10.212, 4.057, 23.692], [6.716, 0.177, 22.22], [6.459, 2.875, 19.119], [8.833, 2.09, 18.703], [8.984, 8.815, 16.43], [8.233, 9.013, 19.687], [9.913, 0.135, 16.332], [1.463, 2.765, 23.325], [3.488, 2.456, 16.637], [3.214, 5.427, 22.225], [10.208, 9.307, 23.693], [2.747, 6.49, 16.389], [5.07, 5.588, 18.18], [3.424, 7.065, 12.847], [5.071, 2.286, 15.223], [3.836, 8.455, 17.729], [1.312, 7.497, 18.501], [4.978, 0.394, 18.107], [8.172, 10.066, 17.974], [4.358, 9.563, 12.74], [10.151, 0.588, 13.376], [1.7, 10.216, 17.745], [5.085, 5.758, 14.012], [9.756, 9.222, 13.088], [2.435, 4.343, 16.26], [1.675, 9.044, 19.748], [1.159, 2.143, 18.62], [0.022, 6.07, 17.642], [4.975, 7.758, 14.638], [8.352, 1.189, 14.496], [6.868, 8.133, 14.44]]}, "structure_after_r2SCAN": {"cell_angstrom": [10.5, 10.5, 29.0], "elements": "O O O O O O O O O O Si O O Si O Si O Si Si Si O O Si O Si Si O O O O O O O O O Si Si Si Si O O O O Si Si Si Si O O O O O O Si O Si Si Si O Si Si O O O Si O O O O O O O O O Hf O O Hf O O O O Hf Hf O Hf Hf O O O O O O O Hf Hf Hf O O O Hf O O O O Hf O O O O O Hf Hf O O O O Hf O O O Hf Hf O O Hf Hf O O O Hf O Hf O O Hf Hf O Hf O Hf O O O O Sc O O O O O O O Sc Mg Mg Mg O Sc O Sc Mg", "tags": "111111010110011001101100110001111110100000001100101011010100010101000000212212122222111121121111122112211112221212222211212122112222211111212211111111111111111111", "positions_angstrom": [[1.647, 5.683, 12.08], [2.932, 8.82, 14.634], [9.601, 10.256, 11.061], [1.48, 0.441, 10.043], [9.82, 5.132, 11.323], [6.807, 6.4, 13.088], [4.453, 9.65, 7.013], [1.294, 4.186, 16.048], [8.537, 1.467, 6.564], [8.206, 7.088, 10.75], [3.216, 5.76, 12.014], [7.376, 3.233, 5.251], [0.946, 4.693, 7.253], [3.294, 2.891, 12.891], [5.989, 0.182, 10.902], [6.876, 3.673, 9.175], [5.668, 2.308, 6.776], [4.175, 8.391, 13.735], [1.534, 2.031, 10.483], [7.638, 4.477, 6.292], [7.503, 4.678, 10.232], [6.98, 2.118, 9.597], [7.037, 1.801, 6.037], [3.736, 7.984, 9.072], [9.808, 1.1, 12.115], [10.5, 10.311, 9.711], [4.227, 7.091, 6.665], [0.634, 2.072, 6.845], [2.06, 8.692, 7.146], [6.536, 0.39, 13.785], [3.895, 4.48, 12.782], [3.778, 5.841, 10.506], [8.508, 1.715, 12.766], [10.68, 2.219, 11.346], [10.128, 7.147, 13.081], [10.15, 5.696, 7.277], [6.982, 7.348, 11.79], [1.544, 3.213, 7.582], [5.978, 0.838, 9.424], [6.539, 0.26, 5.66], [0.088, 8.867, 8.979], [5.784, 6.479, 8.642], [7.687, 3.846, 7.79], [4.573, 2.698, 7.902], [6.101, 10.143, 12.436], [4.732, 6.934, 9.783], [0.469, 8.68, 7.397], [9.09, 5.178, 6.152], [5.635, 7.557, 10.938], [5.279, 3.87, 8.817], [7.476, 7.427, 19.163], [10.352, 9.984, 6.621], [2.763, 2.5, 11.406], [0.664, 3.465, 14.74], [9.738, 0.863, 8.752], [10.599, 5.692, 12.636], [5.798, 6.813, 7.035], [8.804, 5.662, 10.226], [4.536, 1.378, 8.858], [9.944, 0.983, 7.151], [3.575, 8.362, 7.483], [7.257, 8.866, 12.422], [6.461, 5.6, 6.206], [10.456, 4.57, 13.795], [6.073, 9.755, 6.876], [4.438, 1.929, 13.351], [9.519, 5.755, 8.77], [6.605, 8.215, 6.724], [3.15, 3.108, 7.242], [6.627, 10.364, 8.292], [1.504, 2.949, 9.17], [10.481, 7.232, 6.88], [6.021, 0.709, 21.729], [9.413, 4.529, 17.732], [2.519, 7.43, 23.118], [2.516, 8.684, 21.535], [11.128, 9.55, 19.671], [7.768, 4.845, 22.018], [11.3, 4.203, 19.702], [2.521, 5.958, 21.73], [7.767, 3.47, 23.488], [9.515, 8.686, 21.535], [11.268, 4.847, 22.018], [6.021, 2.178, 23.12], [5.246, 3.919, 15.12], [2.698, 3.264, 19.434], [4.097, 0.641, 18.016], [4.265, 4.648, 19.953], [9.518, 5.961, 21.728], [9.858, 7.061, 18.182], [2.121, 3.019, 14.024], [2.522, 3.432, 21.538], [4.449, 7.246, 19.891], [7.767, 9.912, 19.89], [2.816, 7.956, 16.393], [11.278, 0.169, 17.967], [7.806, 0.682, 17.931], [4.27, 1.031, 23.546], [4.268, 3.472, 23.496], [10.207, 2.271, 15.148], [9.422, 3.343, 19.315], [11.264, 1.032, 23.545], [4.27, 6.282, 23.546], [7.863, 4.681, 19.897], [8.834, 9.146, 14.708], [7.972, 5.967, 17.848], [7.532, 1.353, 16.134], [7.768, 8.722, 23.494], [9.519, 0.714, 21.72], [6.019, 5.96, 21.727], [4.237, -0.551, 19.901], [11.266, -0.404, 22.019], [6.045, 3.625, 19.451], [7.767, 6.279, 23.545], [11.268, 6.282, 23.544], [6.025, 8.685, 21.533], [6.016, 3.433, 21.537], [4.268, -0.404, 22.018], [0.975, 7.051, 16.057], [2.934, 4.395, 17.869], [2.518, 0.708, 21.735], [5.764, 8.654, 19.316], [6.02, 7.43, 23.118], [4.566, 2.246, 19.197], [4.269, 8.723, 23.487], [9.519, 2.18, 23.114], [4.211, 6.073, 18.259], [8.043, 6.968, 16.159], [9.519, 3.438, 21.532], [7.773, 1.029, 23.543], [9.518, 7.43, 23.119], [11.267, 3.473, 23.49], [7.771, -0.407, 22.018], [7.496, 2.311, 19.056], [9.83, 1.558, 18.444], [9.852, 8.244, 16.184], [9.23, 8.522, 19.47], [11.132, -0.726, 16.229], [2.519, 2.182, 23.122], [4.235, 1.686, 16.368], [4.27, 4.844, 22.023], [11.264, 8.723, 23.49], [3.727, 6.093, 16.005], [6.082, 5.051, 17.972], [3.801, 6.937, 12.986], [5.633, 1.906, 14.931], [4.785, 7.922, 17.558], [2.293, 6.924, 18.301], [5.977, -0.187, 17.96], [9.133, 9.572, 17.718], [4.63, 9.465, 12.648], [10.469, 0.217, 13.293], [2.698, 9.624, 17.74], [5.126, 5.709, 14.38], [9.692, 8.965, 12.853], [3.342, 3.801, 15.991], [2.732, 8.472, 19.568], [2.157, 1.567, 18.512], [0.922, 5.532, 17.5], [5.364, 7.883, 14.706], [8.87, 0.896, 14.571], [7.285, 7.94, 14.535]]}, "run_times": ["melt and quench of 2 cells with the learned potential PET-MAD, 64 runs (162 atoms): 2,001 to 4,975 s each on 4 vCPUs (AMD EPYC, Intel Xeon).", "r²SCAN relaxation, 128 runs (162 atoms): 108 to 693 s each on 16 vCPUs (AMD EPYC, Intel Xeon).", "HSE06 single point, 4 runs (162 atoms): 415 to 692 s each on 16 vCPUs (AMD EPYC)."]}